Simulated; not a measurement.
{"formula": "Mg3RuO6", "space_group": "R-3", "property": "plasma frequency and Fermi velocity", "method": {"name": "r²SCAN", "program": "The DFT code and BoltzTraP2 26.3.1", "known_error": "In our tests on 28 metals, its plasma frequencies missed the measured ones by 13% in the median and were mostly too high, most of all in the magnets Fe and FeSn, at 1.7 and 2.6 times the measured."}, "notes": ["BoltzTraP2 interpolated the bands from 452 irreducible k-points. The sums over the Fermi surface are at 300 K, without spin–orbit coupling. The plasma frequency is Drude's, unscreened. All electrons are taken to have one mean free path λ, which isn't calculated. Correlations that make electrons heavier are left out.", "These are the figures of the magnetic order that is given, and can change much with that order.", "The remaining notes are on the crystal's structure and ground state.", "Without a U, r²SCAN can turn an insulating oxide or halide with moments into a metal.", "r²SCAN can give a metal moments that are too large, or that the real one lacks, and can choose the wrong order."], "caution": "The crystal's structure or ground state is in some doubt; see the notes after the results.", "values": {"plasma_frequency_eV": 1.2, "rms_fermi_velocity_1e5_m_per_s": 1.41, "resistivity_times_mean_free_path_1e-16_ohm_m2": 50.6, "lowest_plasma_frequency_eV": 1.19, "highest_plasma_frequency_eV": 1.22, "resistivity_times_mean_free_path_along_best_axis_1e-16_ohm_m2": 47.3, "resistivity_times_mean_free_path_along_worst_axis_1e-16_ohm_m2": 52.5, "spin_polarisation_of_current_percent": 100}, "structure": {"cell": {"a": 8.556, "c": 10.108}, "sites": [["Mg", "18f", 0.0415, 0.2671, 0.2052], ["Ru", "3a", 0, 0, 0], ["Ru", "3b", 0, 0, 0.5], ["O", "18f", 0.0218, 0.1869, 0.8846], ["O", "18f", 0.0226, 0.1973, 0.3977]], "relaxed_in": "r²SCAN", "starting_structure": "a calculated one from the Alexandria database"}, "ground_state": {"method": "r²SCAN", "program": "dft", "energy_above_hull_meV_per_atom": 59, "magnetic_order": "ferromagnetic"}, "notes_on_the_results": {"notes": ["The plasma frequency is 1.19 eV in the ab plane and 1.22 along c, with a root mean square of 1.20.", "The resistivity times λ is 52.5 × 10⁻¹⁶ Ω m² in the ab plane and 47.3 along c, with a harmonic mean of 50.6.", "The mean plasma frequency is 1.20 eV for the majority spin and 0.00 eV for the minority spin, which add in squares. In these sums the two spins have 0.30 and 0.00 states per eV and atom. With one relaxation time, the current's spin polarisation is 100%, in favour of the majority spin.", "The remaining notes are on the crystal's structure and ground state.", "The Ru ions lie on a symmetry axis and, by a rough count from the net moment, may have their d level partly filled. Uniform strains that split it led to no clearly lower state, but no run started from a Jahn–Teller distortion that alternates from ion to ion. So r²SCAN could have missed a gap that needs such a distortion, or an order of the orbitals or charges.", "The ground state leaves out spin–orbit coupling, which is strong on Ru, and can change or remove the moments, and with them the order and any gap."]}, "run_times": {"this_property": ["r²SCAN single point with band energies, 5 runs (20 atoms, 640 k-points, spin-polarised): from 31 s (bands at 78 k-points) to 60 s (bands at 452 k-points) on 16 vCPUs (AMD EPYC), summing to 3.7 min.", "BoltzTraP2, band interpolation and Boltzmann transport, 3 runs (20 atoms, 6 bands): from 3 s (78 irreducible k-points) to 4 s (452 irreducible k-points) on 4 vCPUs (AMD EPYC), summing to 10 s.", "Together these used 60 vCPU-minutes."]}}